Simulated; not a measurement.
{"formula": "CaYCuTe2Se", "space_group": "Cmcm", "property": "orbital make-up of the electronic states", "method": {"name": "r²SCAN+rVV10, with Löwdin's projections of the states", "program": "our DFT code", "known_error": "In our tests on 61 crystals, our DFT code and VASP agreed within 0.05 eV on a centre and 1 point on a share nine times in ten, but another choice of orbitals often changes a share by 10 to 60% of itself, and typically moves a centre by 0.1 eV, or by 0.3 for an early metal's d and 0.7 for a metal's p."}, "notes": ["Our DFT code projects the states on free atoms' orbitals, made orthogonal by Löwdin's method, and our own script averages over energy, so counts and shares are approximate.", "A shell's centre is the mean energy of the middle 80% of its filled states, over all its element's atoms, and its marks are the means around their 10% and 90% points. Its count includes its share of the bonds, so a formally empty shell has one too.", "Energies are from the valence-band top, and states are counted down to −12 eV, or −17 for Y 4d, Te 5s, Te 5p and Se 4p. A shell may have gaps between its marks, so its centre is a mean and needn't be a level. Weight in a distant band can pull a mark far out, and the centre too.", "The shares of the highest filled and the lowest empty state are means over any states that are degenerate with them. Those within 0.3 eV can differ, since a flatter band nearby can outweigh that state.", "The rest of the states lies in shells that aren't named, such as most elements' outer s, or in no orbital, as between the atoms. Most metals' empty p shells aren't projected on, so their neighbours' counts and shares take in part of that weight.", "The empty d shell of Ca is projected on for the shares, and not for the counts.", "The d shells of Ca and Y are wide enough to take in part of the neighbours' states, so their weight in the filled states can be too high.", "These states are calculated without spin–orbit coupling, which would split Se 4p and Te 5p.", "The remaining notes are on the crystal's structure and ground state.", "r²SCAN+rVV10 puts Cu's and Ag's filled d levels too high, so such a compound's gap is typically 0.6 to 1.1 eV too narrow, and can close.", "With spin–orbit coupling a gap in r²SCAN+rVV10 is usually too narrow, so it needn't be nearer the real one than the gap without."], "structure": {"cell": {"a": 4.175, "b": 13.958, "c": 10.667}, "sites": [["Ca", "4c", 0, 0.2668, 0.25], ["Y", "4a", 0, 0, 0], ["Cu", "4c", 0, 0.5219, 0.25], ["Te", "8f", 0, 0.3513, 0.5694], ["Se", "4c", 0, 0.9219, 0.25]], "relaxed_in": "r²SCAN+rVV10", "starting_structure": "a calculated one from the Open Quantum Materials Database"}, "values": {"filled_shells": {"Y 4d": {"electrons_per_atom": 2.0, "centre_eV": null, "lower_mark_eV": null, "upper_mark_eV": -1.1}, "Cu 3d": {"electrons_per_atom": 9.8, "centre_eV": -2.31, "lower_mark_eV": -3.6, "upper_mark_eV": -1.1}, "Te 5s": {"electrons_per_atom": 1.8, "centre_eV": -11.1, "lower_mark_eV": -11.6, "upper_mark_eV": -8.9}, "Te 5p": {"electrons_per_atom": 4.9, "centre_eV": -2.62, "lower_mark_eV": -4.4, "upper_mark_eV": -0.9}, "Se 4p": {"electrons_per_atom": 5.0, "centre_eV": -3.54, "lower_mark_eV": -5.0, "upper_mark_eV": -1.2}}, "shares_within_0.3_eV_of_the_valence_band_top_percent": {"Te 5p": 53, "Cu 3d": 21, "Se 4p": 18, "Y 4d": 4, "Ca 3d": 1, "the rest": 3}, "shares_within_0.3_eV_of_the_conduction_band_bottom_percent": {"Y 4d": 62, "Ca 3d": 17, "Te 5p": 6, "Cu 3d": 4, "Se 4p": 3, "the rest": 8}, "shares_of_the_highest_filled_state_percent": {"Te 5p": 61, "Cu 3d": 17, "Se 4p": 17, "the rest": 4}, "shares_of_the_lowest_empty_state_percent": {"Y 4d": 62, "Ca 3d": 18, "Cu 3d": 6, "Se 4p": 4, "Te 5p": 4, "the rest": 7}}, "ground_state": {"method": "r²SCAN+rVV10", "program": "our DFT code", "energy_above_hull_meV_per_atom": 36, "magnetic_order": "none"}, "notes_on_the_results": {"notes": ["Part of Y 4d lies far down, among the s bands, which pull its lower mark down to −9.9 eV, and can pull its centre too, which comes out at −3.39 eV, so neither is given as a value."]}, "run_times": {"this_property": ["Our DFT code, r²SCAN+rVV10 single point with density of states, 2 runs (12 atoms, 147 k-points, 1,176-point k-mesh for the density of states): 48 to 50 s each on 16 vCPUs (AMD EPYC).", "Of these, the runs added for the analysis of the shells (methods run: r²SCAN+rVV10) used 13 vCPU-minutes.", "Of these, the runs added for the analysis of the band edges (methods run: r²SCAN+rVV10) used 13 vCPU-minutes.", "A calculation may also rest on runs that weren't added for it."]}}